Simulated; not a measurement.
{"formula": "K3CaV2O8", "space_group": "C2/m", "property": "electric field gradients and quadrupole couplings", "method": {"name": "r²SCAN", "program": "dft", "known_error": "In our tests on 74 crystals, none a known magnet or with a U, 83 quadrupole couplings lay typically 10% from the measured ones, but small ones can be far off, and in four salts with nearly degenerate d orbitals Fe's Mössbauer splittings were mostly 1.6 to 3 times too large."}, "notes": ["The gradients are for atoms at rest. Vzz is the tensor's principal value of largest size. A coupling is the size of eQVzz/h, for the isotope's tabulated quadrupole moment Q (Stone, IAEA, INDC(NDS)-0833, 2021). A site's number counts its element's sites in the structure's order.", "The gradients are those of the magnetic state, whose order, uneven filling of the orbitals or slight distortion can give a site a gradient or an asymmetry that the structure's symmetry forbids. Where it makes a site's atoms differ, the largest is given. An NQR line leaves out the hyperfine field of that order, which would split it.", "The remaining notes are on the crystal's structure and ground state.", "Where the moments lie on non-metals, the gap in r²SCAN can be far narrower than a hybrid functional's.", "r²SCAN can choose the wrong magnetic order, or give one to a crystal that really has none."], "caution": "Some of these results are doubtful; see the notes after them.", "structure": {"cell": {"a": 10.201, "b": 5.901, "c": 7.507, "beta": 96.76}, "sites": [["K", "2a", 0, 0, 0], ["K", "4i", 0.3298, 0, 0.3258], ["Ca", "2c", 0, 0, 0.5], ["V", "4i", 0.3466, 0, 0.7687], ["O", "4i", 0.1796, 0, 0.7277], ["O", "4i", 0.3901, 0, 0.0008], ["O", "8j", 0.0951, 0.2653, 0.3283]], "relaxed_in": "r²SCAN", "starting_structure": "a calculated one from the Alexandria database"}, "values": {"sites": {"K1": {"Vzz_1e21_V_per_m2": 2.15, "asymmetry": 0.59, "isotope": "39K", "quadrupole_coupling_size_MHz": 3.14, "highest_NQR_line_MHz": 1.66}, "K2": {"Vzz_1e21_V_per_m2": -1.32, "asymmetry": 0.74, "isotope": "39K", "quadrupole_coupling_size_MHz": 1.93, "highest_NQR_line_MHz": 1.05}, "Ca": {"Vzz_1e21_V_per_m2": -1.76, "asymmetry": 0.31, "isotope": "43Ca", "quadrupole_coupling_size_MHz": 1.74, "highest_NQR_line_MHz": 0.369}, "V": {"Vzz_1e21_V_per_m2": 1.26, "asymmetry": 0.13, "Vzz_axis": "towards a neighbouring O", "isotope": "51V", "quadrupole_coupling_size_MHz": 1.58, "highest_NQR_line_MHz": 0.339}, "O1": {"Vzz_1e21_V_per_m2": 1.91, "asymmetry": 0.9, "isotope": "17O", "quadrupole_coupling_size_MHz": 1.18, "highest_NQR_line_MHz": 0.318}, "O2": {"Vzz_1e21_V_per_m2": 10.8, "asymmetry": 0.29, "isotope": "17O", "quadrupole_coupling_size_MHz": 6.68, "highest_NQR_line_MHz": 1.97}, "O3": {"Vzz_1e21_V_per_m2": 1.23, "asymmetry": 0.92, "isotope": "17O", "quadrupole_coupling_size_MHz": 0.761, "highest_NQR_line_MHz": 0.204}}}, "ground_state": {"method": "r²SCAN", "program": "dft", "energy_above_hull_meV_per_atom": 50, "magnetic_order": "antiferromagnetic", "kind_of_order_is_decided_in_this_method": false}, "notes_on_the_results": {"notes": ["By Löwdin's projections, V's d orbitals hold 3.32 electrons, and dxy + dx²−y² − (dxz + dyz)/2 − dz² is +0.01, with z along the axis of Vzz. These counts move charge from anions to cations, so they compare only between sites with like neighbours, and to about 0.03 electron. A positive imbalance makes Vzz more positive, but uneven p orbitals, which aren't counted, often outweigh it.", "Where the asymmetry is near 1, Vzz's sign and axis say little.", "The remaining notes are on the crystal's structure and ground state.", "The crystal's relaxation began in space group P-3m1 with 14 atoms in the primitive cell, and didn't keep that symmetry.", "The magnetic order is undecided, since the lowest states are too close to rank with confidence.", "The gap depends on the order: in r²SCAN and on the same k-points, another state, with a net moment of 1.0 μB per formula unit, has a gap that is 0.18 eV narrower.", "Against the structure on which the magnetic orders were first compared, the lowest one's relaxation strains the crystal by up to 7.1% and shifts atoms by up to 0.59 Å."]}, "run_times": {"this_property": ["r²SCAN single point with electric field gradients (28 atoms, 144 k-points, spin-polarised): 92 s on 16 vCPUs (Intel Xeon).", "r²SCAN single point (28 atoms, 144 k-points, spin-polarised): 82 s on 16 vCPUs (Intel Xeon).", "Together these used 46 vCPU-minutes."]}}